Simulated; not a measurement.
{"property": "core-level binding energies and their shifts (XPS)", "surface": "Si(100)-(2×1), with one OH and one H on each dimer, and every OH on the same side of the row", "species": "SiF2 (silicon difluoride), adsorbed whole. Its Si is bonded to 1 O of the surface. It accepts 1 hydrogen bond.", "structure_from": "r²SCAN+rVV10 in our DFT code relaxed it, after a search with a learned potential. It's the lowest structure found in which the adsorbate stays whole, but the search also met a lower product of a reaction. In that functional it lies at -1.03 eV from the clean slab and the free adsorbate.", "series": ["Core levels after adsorption of SiF2 on Si(100), changing how the surface is ended"], "slab": "The slab was cut from the bulk crystal, with 7 atomic layers and an H-capped back. The lowest 2 layers and their H are held. The best arrangements from annealing with the learned potential PET-MAD-S were at most 0.01 eV lower in DFT. Here its cell has 57 Si, 24 H, 4 O and 2 F in all, on 1.18 nm², which makes 0.85 of the added species per nm². The clean face is metastable, as a rearranged form of a slab of 84 atoms lies about 0.8 eV lower in r²SCAN+rVV10.", "definition": "A binding energy is the energy that takes one electron out of that atom's core shell, with the other electrons relaxed and the nuclei held, as in the main line of an X-ray photoelectron spectrum (XPS). It counts from the clean face's vacuum level, with the substrate's own lines held where they are on the clean face, as spectra are aligned in practice. A measured spectrum counts from the sample's Fermi level, and so lies several eV lower, so it's the distances between the lines here, the substrate's included, that compare with one. A shift is this line less the other, so that a positive one is a higher binding energy. Its initial-state part is the change in the depth of the shell's Kohn–Sham level without a hole, and its final-state part is the rest, which is negative where the hole is better screened. Satellites, multiplets and vibrations are left out.", "method": "Plane-wave PAW DFT in VASP 6.6.1, in r²SCAN, HSE06 and PBEsol, all on that one structure, with a cutoff of 450 eV, real-space projectors, Gaussian smearing of 0.05 eV, a shifted 2×2 mesh, and the Coulomb kernel cut off across the vacuum. The PAW files are Si_GW, H, O and F. Each energy is the difference of two self-consistent total energies, with and without the hole (ΔSCF). The hole is spherical and has no spin, and the rest of the core is frozen. The runs have no spin. The electron leaves the slab. Our own classical correction turns the thin slab, with a hole in every cell, into a thick solid with one hole. It treats the hole as a charge in a layered dielectric (after Komsa and Pasquarello, Phys. Rev. Lett. 110, 095505, 2013), whose permittivity is the slab's own answer to a field in r²SCAN. With a hole the bands' fillings are held, with few or no empty bands, so VASP's warnings of too few bands and of their order are expected. The energy is minimised until a step gains under 3 meV, or for at most 16 steps (twice, if those still gain over 30), in PBEsol from the ground state's orbitals, and then in each other functional from the last one's. That aims at the state which grows out of the ground state, though where the hole pulls an empty level down, electrons can drift into it. HSE06 took one point of that mesh, plus r²SCAN's change from there to the whole mesh. Charges are Bader's, from critic2, and count the hole's own. They're only a rough guide to a shift, since a hole makes its atom's basin swell, and the border between two atoms of one element moves easily. So a species' gain of Bader electrons overstates what the hole draws from the slab, most of all where its atom is bonded to the surface. A bond here is a distance within about 0.4 Å of the sum of two covalent radii.", "scale": "The calculation gives only differences, so each functional is made to match one measured line of each element, which no shift depends on: Si 2p3/2 at 107.1 eV in SiH4 gas (our estimate from the 107.3 eV that Ozaki et al., 2016 give for Si 2p, which we take for the doublet's centre); F 1s at 694.31 eV in HF gas (as given by Beach, 1985); O 1s at 539.9 eV in H2O gas (as given by Ozaki et al., 2016).", "known_errors": "Our lab check was on bare and ended faces of Si, Ge, diamond and SiC, small organic molecules on Si and Ge, and bare III–V faces. r²SCAN missed 31 measured shifts between two lines of one element in one sample by 0.12 eV on average, or 25% of their mean size (HSE06 by 0.12 eV and PBEsol by 0.14 eV), and by 0.6 at most, and had the right sign in 24 of the 25 of 0.2 eV or more. It missed 6 distances between lines of unlike elements by 0.17 eV on average, or 0.06% (HSE06 by 0.16 eV and PBEsol by 0.24 eV), and by 0.3 at most. In a change of those from one species or surface to another it missed by 0.23 eV, or 25% of the changes' mean size. That met our own marks. It had no case like this one, with such a species on this sort of substrate, so these values' errors may be larger. On the molecules by which we chose the PAW files, r²SCAN's shifts differed on average from those of all-electron PySCF, whose whole core relaxes, by 0.18 eV for Si (7%; 6 molecules; 0.11 eV in the final-state part alone), 0.03 eV for F (3%; 8 molecules; 0.01 eV in the final-state part alone) and 0.03 eV for O (2%; 8 molecules; 0.05 eV in the final-state part alone). In tests on a few insulators and semiconductors, a line moved by 0.03 eV on average and 0.16 at most with the holes twice as far apart, at the same coverage (21 holes, in PBEsol); by 0.03 eV on average and 0.10 at most with a thicker slab (9 holes, in PBEsol); by 0.01 eV on average and 0.08 at most with a finer k-mesh (15 holes, in PBEsol); by 0.03 eV on average and 0.13 at most with a cutoff of 600 eV and exact projectors (9 holes, in r²SCAN). No shift of a surface species from a free molecule was checked against measurements, and such a one also has the error of the face's vacuum level. The lines are for this coverage, and include the field of the species in the other cells. In three PBEsol tests outside metals, a quarter of the coverage moved a line by 0.14 to 0.37 eV, or 14 to 27% of the species' change to the vacuum level. A line also depends on its structure: bonds 0.02 Å shorter moved one molecule's Hf 4f by 0.22 eV.", "substrate": {"about": "Its own lines are of a hole on one atom near the clean slab's middle, which is only 6 Å under its outermost atoms, moved by their initial-state shifts to the mean of that element's atoms there.", "binding_energy_eV": {"Si 2p3/2": {"r²SCAN": 103.57, "HSE06": 103.68, "PBEsol": 103.71}}, "standard_deviation_of_those_atoms'_levels_in_r²SCAN_eV": {"Si": 0.15}, "electronic_permittivity_in_the_slab's_middle_in_r²SCAN": 11.0, "change_of_the_vacuum_level_from_the_clean_face's_in_r²SCAN_eV": 0.49}, "lines": [{"line": "Si 2p3/2", "atom": "Si1", "which_is": "Si in SiF2, bonded to 2 F, and to O of the surface", "atoms_like_it_with_itself": 1, "bond_lengths_ang": {"F": [1.65, 1.66], "surface O": [1.92]}, "height_over_the_clean_face's_outermost_heavy_atom_ang": 1.1, "binding_energy_eV": {"r²SCAN": 106.58, "HSE06": 106.72, "PBEsol": 106.51}, "shifts": [{"from": "the substrate's own line", "eV": {"r²SCAN": 3.01, "HSE06": 3.03, "PBEsol": 2.8}, "initial-state_part_in_r²SCAN_eV": 0.78, "final-state_part_in_r²SCAN_eV": 2.23}, {"from": "free SiF2's Si bonded to 2 F", "eV": {"r²SCAN": -3.62, "HSE06": -3.64, "PBEsol": -3.68}, "initial-state_part_in_r²SCAN_eV": -1.24, "final-state_part_in_r²SCAN_eV": -2.38}], "in_r²SCAN": {"bader_charge_without_and_with_the_hole_e": [1.74, 2.14], "species'_gain_of_bader_electrons_with_the_hole": 0.33, "correction_for_the_hole's_images_already_included_eV": 2.89}}, {"line": "F 1s", "atom": "F2", "which_is": "F in SiF2, bonded to Si", "atoms_like_it_with_itself": 2, "bond_lengths_ang": {"Si": [1.65]}, "height_over_the_clean_face's_outermost_heavy_atom_ang": -0.2, "binding_energy_eV": {"r²SCAN": 689.84, "HSE06": 689.74, "PBEsol": 689.77}, "shifts": [{"from": "free SiF2's F bonded to Si", "eV": {"r²SCAN": -3.37, "HSE06": -3.38, "PBEsol": -3.44}, "initial-state_part_in_r²SCAN_eV": -1.26, "final-state_part_in_r²SCAN_eV": -2.11}], "in_r²SCAN": {"bader_charge_without_and_with_the_hole_e": [-0.89, -0.07], "species'_gain_of_bader_electrons_with_the_hole": 0.12, "range_of_the_like_atoms'_initial-state_shifts_from_this_one_eV": [0.0, 0.17], "correction_for_the_hole's_images_already_included_eV": 2.75}}, {"line": "O 1s", "atom": "O3", "which_is": "surface O bonded to H and Si, and to Si of the species", "atoms_like_it_with_itself": 1, "bond_lengths_ang": {"H": [0.98], "Si": [1.76], "species Si": [1.92]}, "hydrogen_bonds": ["donated to O, 1.97 Å from the H"], "height_over_the_clean_face's_outermost_heavy_atom_ang": 0.0, "binding_energy_eV": {"r²SCAN": 537.7, "HSE06": 537.66, "PBEsol": 537.62}, "in_r²SCAN": {"bader_charge_without_and_with_the_hole_e": [-1.54, -1.03], "correction_for_the_hole's_images_already_included_eV": 2.67}}], "agreement_of_the_functionals": {"shifts_whose_sign_they_agree_on": 3, "shifts_whose_sign_they_disagree_on": 0, "their_mean_span": "0.12 eV, or 4% of the shifts' mean size"}, "clean_face's_top_atoms'_binding_energies_in_r²SCAN_eV": ["O bonded to H and Si, 0.0 Å deep: 536.60", "Si bonded to O and 3 Si, 1.5 Å deep: 104.55", "Si bonded to H and 3 Si, 1.5 Å deep: 103.77", "Si bonded to 4 Si, 2.8 Å deep: 103.48"], "structure": {"about": "In Å, with z along the outward normal. The atoms with lines are numbered, and the rest of the species and the slab's nearest atoms follow.", "cell_ang": [[10.872, 0.0, 0.0], [0.0, 10.872, 0.0], [0.0, 0.0, 22.0]], "atoms": ["Si1 0.00 0.00 0.00", "F2 -1.03 -0.05 -1.28", "O3 1.52 0.03 -1.17", "F 0.12 -1.65 0.15", "H 2.16 0.75 -0.98", "Si 1.77 -0.70 -2.75", "H -1.15 -2.75 -0.51", "O -1.70 -3.27 -1.12", "H -1.65 2.68 -1.23", "O 3.62 2.07 -1.19", "Si -0.11 -1.65 -3.79", "Si 2.66 1.05 -4.02", "H -4.41 -0.11 -1.24", "Si -2.93 1.21 -3.84", "Si 3.44 -2.44 -2.66", "Si -2.02 3.01 -2.64", "Si -1.06 -3.50 -2.63", "H 3.78 -2.76 -1.24"]}, "run_times": ["the ground state of a slab in VASP, in PBEsol and then r²SCAN, with its answer to a field (87 atoms): 428 s on 16 vCPUs (Intel Xeon).", "the ground state of a slab in VASP, in PBEsol and then r²SCAN and then HSE06 (87 atoms): 479 s on 16 vCPUs (Intel Xeon).", "a core hole of a slab in VASP, in PBEsol and then r²SCAN, 3 runs (87 atoms): 196 to 338 s each on 16 vCPUs (AMD EPYC, Intel Xeon).", "a core hole of a slab in VASP, in PBEsol and then r²SCAN and then HSE06, 3 runs (87 atoms): 294 to 402 s each on 16 vCPUs (AMD EPYC, Intel Xeon)."]}